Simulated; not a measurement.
{"formula": "Y2O3", "space_group": "Pnma", "property": "Seebeck coefficient against doping and temperature", "of": {"carriers": "holes"}, "method": {"name": "Boltzmann equation at a constant relaxation time, on HSE06's bands with spin–orbit coupling, as our own script fitted them to its levels and r²SCAN's", "program": "The DFT code and BoltzTraP2 26.3.1", "known_error": "In our only tests with gaps over 1 eV in r²SCAN, on three oxides and TiCoSb, whose gaps reach 2.2 eV, it fell short of all 14 measured coefficients, typically by a third. Our checks add no k-points between the lines that a note describes, so a value can occasionally be off by several times what they show, above all where many bands cross near an edge, as in a supercell."}, "notes": ["Each mass is that of one parabolic band with as many holes and the same conductivity or Seebeck coefficient.", "The values without an axis are for grains of all orientations side by side.", "While one sign of carrier conducts, the coefficient depends on how the relaxation time changes with energy, and not on its length. The second set of values has scattering in proportion to the density of states, which in doped crystals missed measurements by more, nearly always falling short, and sometimes had the wrong sign.", "Doping only moves the Fermi level in the static crystal's bands, which is crude at 10²¹ per cm³. Phonon drag and polarons are left out, and whether the crystal can be so doped or so heated isn't calculated.", "The remaining notes are on the crystal's structure and ground state.", "The gap in r²SCAN is typically 20 to 30% too narrow, by our tests."], "caution": "Some of these results are doubtful; see the notes after them.", "structure": {"cell": {"a": 5.975, "b": 3.315, "c": 12.926}, "sites": [["Y", "4c", 0.1822, 0.25, 0.198], ["Y", "4c", 0.2594, 0.25, 0.9492], ["O", "4c", 0.0255, 0.25, 0.3916], ["O", "4c", 0.1287, 0.25, 0.7806], ["O", "4c", 0.3614, 0.25, 0.5631]], "relaxed_in": "r²SCAN", "starting_structure": "a calculated one from the Materials Cloud three-dimensional crystals database, as copied in the data set Massive Atomic Diversity"}, "values": {"net_doping_per_cm3": [1e+18, 1e+19, 1e+20, 1e+21], "seebeck_coefficient_microvolt_per_K": {"300 K": [718, 520, 326, 150], "600 K": [798, 599, 401, 206], "900 K": [834, 636, 437, 240]}, "seebeck_coefficient_with_scattering_by_density_of_states_microvolt_per_K": {"300 K": [591, 394, 210, 84], "600 K": [737, 539, 344, 169], "900 K": [800, 602, 405, 216]}, "seebeck_coefficient_by_axis_microvolt_per_K": {"a": {"300 K": [721, 523, 330, 160], "600 K": [807, 609, 411, 216], "900 K": [840, 642, 443, 245]}, "b": {"300 K": [727, 529, 334, 158], "600 K": [816, 618, 420, 227], "900 K": [858, 660, 462, 266]}, "c": {"300 K": [709, 511, 317, 136], "600 K": [772, 573, 375, 176], "900 K": [802, 603, 405, 206]}}, "conductivity_over_relaxation_time_1e18_per_ohm_m_s": {"300 K": [0.013, 0.13, 1.2, 11], "600 K": [0.0088, 0.088, 0.88, 8.1], "900 K": [0.0071, 0.071, 0.71, 6.7]}, "conductivity_over_relaxation_time_by_axis_1e18_per_ohm_m_s": {"a": {"300 K": [0.015, 0.15, 1.5, 13], "600 K": [0.011, 0.11, 1.1, 11], "900 K": [0.0094, 0.094, 0.94, 9.0]}, "b": {"300 K": [0.0083, 0.083, 0.82, 7.2], "600 K": [0.0064, 0.064, 0.64, 6.0], "900 K": [0.0057, 0.057, 0.57, 5.5]}, "c": {"300 K": [0.015, 0.15, 1.4, 12], "600 K": [0.0088, 0.088, 0.87, 7.7], "900 K": [0.0062, 0.062, 0.61, 5.5]}}, "fermi_level_below_the_valence_band_top_eV": {"300 K": [-0.14, -0.08, -0.01, 0.06], "600 K": [-0.35, -0.23, -0.11, 0.02], "900 K": [-0.59, -0.41, -0.23, -0.04]}, "conductivity_mass_in_electron_masses": {"300 K": [2.2, 2.2, 2.3, 2.6], "600 K": [3.2, 3.2, 3.2, 3.5], "900 K": [4.0, 4.0, 4.0, 4.2]}, "seebeck_mass_in_electron_masses": {"300 K": [5.7, 5.7, 5.8, 6.1], "600 K": [5.3, 5.3, 5.3, 5.1], "900 K": [4.7, 4.7, 4.6, 4.5]}, "highest_power_factor_over_relaxation_time_1e10_W_per_m_K2_s": {"300 K": 24, "600 K": 34, "900 K": 38}, "doping_at_that_power_factor_per_cm3": {"300 K": 9e+20, "600 K": 1e+21, "900 K": 1e+21}, "seebeck_coefficient_at_that_power_factor_microvolt_per_K": {"300 K": 161, "600 K": 206, "900 K": 240}, "gap_of_these_bands_eV": 4.26}, "ground_state": {"method": "r²SCAN", "program": "dft", "energy_above_hull_meV_per_atom": 101, "magnetic_order": "none"}, "notes_on_the_results": {"notes": ["The bands are r²SCAN's, corrected by a fit to HSE06's own levels at 38 k-points. Near the edges the fit misses a point that is left out of it by about 3 meV, on average.", "The bands have a gap of 4.26 eV, against a gap of 3.29 eV in r²SCAN with spin–orbit coupling.", "The sums count the calculated bands' states within 1.2 eV of the band edges, with BoltzTraP2's limit on the Fermi function's argument (fd._FD_XMAX) set to 60. For the second set, our script finds the mean squared velocity at each energy in bins of 0.005 meV, on up to eight randomly shifted k-meshes.", "BoltzTraP2 interpolated the bands from 747 k-points that symmetry leaves distinct, and misses further points near the edges by about 1 meV. The crystal's lattice planes lie up to 12.9 Å apart, so each k-point near a band edge was put on a line of 16 across the zone, at right angles to those planes. As a check, the sums were repeated with lines of half as many, and with a Fourier series that is smoother from one line to the next, each time with other random shifts. That changes the given tables of Seebeck coefficients and conductivities by 4% or less, with a coefficient's size taken as at least 86 μV/K and at most 500.", "The highest power factor is sought among the dopings of 10¹⁷ to 10²¹ per cm³ that give the coefficient the carriers' own sign, and leave the Fermi level within 0.5 eV of the gap. At 600 and 900 K it is still rising at one of those limits.", "The remaining notes are on the crystal's structure and ground state.", "The crystal lies 101 meV per atom above another structure of this formula, a measured one (COD 1513300) in space group Ia-3."]}, "run_times": {"this_property": ["r²SCAN+SOC single point with band energies, 13 runs (20 atoms, 36 k-points): from 11 s (bands at 8 k-points) to 4.0 min (bands at 85 k-points) on 16 vCPUs, summing to 11 min.", "Gaussian-process model of a hybrid's correction to the bands, 3 runs: 1 to 2 s each on 4 vCPUs, summing to 5 s.", "HSE06+SOC single point with band energies, 3 runs (20 atoms, 18 k-points, light settings): from 2.5 min to 3.4 min (both of those: bands at 9 k-points) on 16 vCPUs (AMD EPYC), summing to 8.6 min.", "BoltzTraP2, band interpolation and Boltzmann transport, 3 runs (20 atoms, 15 bands): from 23 s (407 irreducible k-points) to 31 s (747 irreducible k-points) on 4 vCPUs (AMD EPYC), summing to 84 s.", "Together these used 5.4 vCPU-hours."]}}